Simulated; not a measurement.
{"formula": "SrV2O6", "space_group": "Pnma", "property": "phonon spectrum", "method": {"name": "harmonic phonons by finite displacements in r²SCAN", "program": "The DFT code for the forces and phonopy 4.13 for the interpolation, with our own scripts for the force constants and sums", "known_error": "In our tests of r²SCAN on insulators without moments, the highest optical frequency at Γ, without any longitudinal shift, was typically 1.3% from the measured one (91 crystals) and the entropy at 298 K 1.2% (62), with nine in ten within about 6 and 4%, but one soft polar mode was 30% too low."}, "notes": ["The force constants are from frozen waves at 9 distinct wavevectors, on a superlattice that is at least 14 Å across.", "The LO–TO splitting is from Born charges and ε∞ found by perturbation theory with r²SCAN.", "The sums over the modes are given whether or not the crystal survives to each temperature, and leave out anharmonicity and thermal expansion.", "An instability between the calculated wavevectors could be missed, as could a weak one to a uniform strain.", "The Debye temperature is that of a Debye spectrum with the same mean frequency, and can lie far from the usual one, which rests on the sound waves.", "The dispersion's lines are in the reciprocal axes of the conventional cell, and run from Γ up to the wave that doubles the primitive cell. A point with * is interpolated, which is least sure for the lowest branches, and can make a real mode imaginary. At ζ = 0 the longitudinal modes have their shift for that direction. Only the lowest and the highest modes are listed, and … stands for the rest.", "Wavevectors q are in the reciprocal axes of the conventional cell.", "The remaining notes are on the crystal's structure and ground state.", "In our tests on thirteen oxides of pentavalent V, the gap in r²SCAN was from 13% narrower than the measured one to 30% wider, and more often wider."], "structure": {"cell": {"a": 9.688, "b": 3.645, "c": 12.72}, "sites": [["Sr", "4c", 0.1338, 0.25, 0.1175], ["V", "4c", 0.0025, 0.25, 0.6327], ["V", "4c", 0.2427, 0.25, 0.4065], ["O", "4c", 0.0336, 0.25, 0.4036], ["O", "4c", 0.171, 0.25, 0.6082], ["O", "4c", 0.2818, 0.25, 0.284], ["O", "4c", 0.308, 0.25, 0.9306], ["O", "4c", 0.3927, 0.25, 0.4749], ["O", "4c", 0.4744, 0.25, 0.7399]], "relaxed_in": "r²SCAN", "starting_structure": "a measured one from the Crystallography Open Database"}, "values": {"has_imaginary_modes": false, "highest_frequency_cm-1": 1058, "optical_frequencies_at_gamma_cm-1": [58, 69, 79, 79, 81, 92, 102, 103, 105, 109, 110, 112, 113, 115, 128, 130, 131, 132, 134, 143, 150, 154, 159, 164, 166, 169, 170, 172, 178, 198, 211, 212, 229, 241, 241, 248, 252, 255, 258, 261, 262, 263, 269, 276, 278, 279, 280, 285, 285, 286, 290, 305, 306, 307, 308, 311, 313, 315, 317, 321, 327, 348, 348, 378, 379, 394, 403, 408, 413, 445, 445, 446, 448, 449, 456, 458, 459, 497, 499, 506, 509, 539, 539, 563, 564, 662, 662, 670, 670, 807, 824, 845, 854, 873, 898, 918, 921, 930, 938, 945, 946, 1010, 1014, 1032, 1057], "frequencies_at_zone_boundary_cm-1": {"q = (0, 0, 1/2)": [36, 36, 47, 47, 58, 58, 79, 79, 97, 97, 105, 105, 109, 109, 121, 121, 124, 124, 124, 124, 138, 138, 145, 145, 158, 158, 169, 169, 169, 169, 176, 176, 205, 205, 235, 235, 240, 240, 250, 250, 257, 257, 260, 260, 267, 267, 277, 277, 283, 283, 284, 284, 289, 289, 305, 305, 308, 308, 313, 313, 317, 317, 325, 325, 348, 348, 379, 379, 397, 397, 411, 411, 445, 445, 449, 449, 456, 456, 460, 460, 498, 498, 509, 509, 539, 539, 565, 565, 662, 662, 670, 670, 825, 825, 850, 850, 884, 884, 919, 919, 942, 942, 952, 952, 1024, 1024, 1058, 1058], "q = (1/2, 0, 0)": [41, 41, 59, 59, 74, 74, 88, 88, 94, 94, 96, 96, 108, 108, 112, 112, 124, 124, 131, 131, 134, 134, 157, 157, 161, 161, 170, 170, 175, 175, 175, 175, 193, 193, 218, 218, 238, 238, 253, 253, 255, 255, 258, 258, 270, 270, 275, 275, 284, 284, 287, 287, 292, 292, 306, 306, 307, 307, 311, 311, 315, 315, 325, 325, 348, 348, 377, 377, 400, 400, 416, 416, 446, 446, 447, 447, 447, 447, 458, 458, 499, 499, 508, 508, 547, 547, 567, 567, 662, 662, 670, 670, 816, 816, 864, 864, 905, 905, 920, 920, 940, 940, 960, 960, 1012, 1012, 1042, 1042], "q = (1/2, 0, 1/2)": [51, 51, 61, 61, 66, 66, 83, 83, 97, 97, 99, 99, 107, 107, 122, 122, 124, 124, 129, 129, 136, 136, 138, 138, 171, 171, 171, 171, 172, 172, 174, 174, 198, 198, 216, 216, 247, 247, 248, 248, 254, 254, 258, 258, 271, 271, 280, 280, 281, 281, 283, 283, 293, 293, 306, 306, 307, 307, 311, 311, 315, 315, 326, 326, 351, 351, 377, 377, 399, 399, 416, 416, 446, 446, 447, 447, 447, 447, 459, 459, 499, 499, 508, 508, 549, 549, 562, 562, 662, 662, 670, 670, 818, 818, 864, 864, 894, 894, 913, 913, 944, 944, 958, 958, 1030, 1030, 1035, 1035], "q = (0, 1/2, 1/2)": [80, 80, 87, 87, 101, 101, 109, 109, 124, 124, 139, 139, 150, 150, 160, 160, 161, 161, 173, 173, 180, 180, 184, 184, 186, 186, 198, 198, 201, 201, 204, 204, 205, 205, 212, 212, 237, 237, 248, 248, 256, 256, 256, 256, 260, 260, 262, 262, 287, 287, 287, 287, 357, 357, 360, 360, 370, 370, 376, 376, 385, 385, 391, 391, 392, 392, 394, 394, 407, 407, 410, 410, 424, 424, 429, 429, 459, 459, 462, 462, 490, 490, 496, 496, 698, 698, 700, 700, 721, 721, 724, 724, 838, 838, 839, 839, 869, 869, 879, 879, 910, 910, 911, 911, 1002, 1002, 1004, 1004], "q = (0, 1/2, 0)": [82, 82, 87, 87, 101, 101, 107, 107, 128, 128, 140, 140, 148, 148, 153, 153, 166, 166, 174, 174, 180, 180, 186, 186, 190, 190, 192, 192, 200, 200, 202, 202, 205, 205, 213, 213, 238, 238, 247, 247, 253, 253, 259, 259, 260, 260, 262, 262, 286, 286, 289, 289, 357, 357, 361, 361, 368, 368, 376, 376, 387, 387, 391, 391, 391, 391, 392, 392, 408, 408, 410, 410, 423, 423, 430, 430, 460, 460, 461, 461, 490, 490, 497, 497, 698, 698, 700, 700, 720, 720, 725, 725, 837, 837, 840, 840, 869, 869, 879, 879, 910, 910, 911, 911, 1002, 1002, 1004, 1004], "q = (1/2, 1/2, 1/2)": [84, 84, 84, 84, 106, 106, 106, 106, 129, 129, 129, 129, 152, 152, 152, 152, 172, 172, 172, 172, 177, 177, 177, 177, 196, 196, 196, 196, 201, 201, 201, 201, 209, 209, 209, 209, 238, 238, 238, 238, 254, 254, 254, 254, 267, 267, 267, 267, 288, 288, 288, 288, 359, 359, 359, 359, 371, 371, 371, 371, 388, 388, 388, 388, 396, 396, 396, 396, 405, 405, 405, 405, 425, 425, 425, 425, 464, 464, 464, 464, 491, 491, 491, 491, 698, 698, 698, 698, 723, 723, 723, 723, 839, 839, 839, 839, 874, 874, 874, 874, 911, 911, 911, 911, 1003, 1003, 1003, 1003], "q = (1/2, 1/2, 0)": [85, 85, 85, 85, 105, 105, 105, 105, 131, 131, 131, 131, 154, 154, 154, 154, 171, 171, 171, 171, 176, 176, 176, 176, 194, 194, 194, 194, 201, 201, 201, 201, 211, 211, 211, 211, 239, 239, 239, 239, 255, 255, 255, 255, 267, 267, 267, 267, 288, 288, 288, 288, 356, 356, 356, 356, 374, 374, 374, 374, 389, 389, 389, 389, 395, 395, 395, 395, 404, 404, 404, 404, 425, 425, 425, 425, 464, 464, 464, 464, 491, 491, 491, 491, 698, 698, 698, 698, 723, 723, 723, 723, 839, 839, 839, 839, 874, 874, 874, 874, 911, 911, 911, 911, 1003, 1003, 1003, 1003]}, "dispersion_cm-1": {"(ζ, 0, 0)": {"ζ = 0": [0, 0, 0, 58, 69, 79, 79, 81, 92, 102, 103, 105, 109, 112, 113, 115, 118, "…", 961, 1010, 1014, 1032, 1057], "ζ = 1/4*": [23, 32, 49, 54, 66, 76, 81, 90, 95, 96, 101, 103, 105, 110, 112, "…", 962, 1010, 1013, 1035, 1052], "ζ = 1/2": [41, 41, 59, 59, 74, 74, 88, 88, 94, 94, 96, 96, 108, 108, 112, 112, 124, 124, 131, 131, 135, 135, 157, 157, 161, 161, 170, 170, 175, 175, "…", 920, 920, 940, 940, 960, 960, 1012, 1012, 1042, 1042]}, "(0, ζ, 0)": {"ζ = 0": [0, 0, 0, 58, 69, 79, 79, 81, 92, 102, 103, 105, 109, 110, 112, 113, 115, "…", 946, 1010, 1014, 1032, 1057], "ζ = 1/4*": [71, 79, 80, 86, 89, 93, 97, 98, 105, 111, 112, 122, 125, 132, 134, "…", 930, 1005, 1007, 1017, 1026], "ζ = 1/2": [82, 82, 87, 87, 101, 101, 107, 107, 128, 128, 140, 140, 148, 148, 153, 153, 166, 166, 174, 174, 180, 180, 186, 186, 190, 190, 192, 192, 200, 200, "…", 879, 879, 910, 910, 911, 911, 1002, 1002, 1004, 1004]}, "(0, 0, ζ)": {"ζ = 0": [0, 0, 0, 58, 70, 79, 79, 81, 92, 102, 103, 105, 109, 110, 112, 115, 116, "…", 963, 1014, 1032, 1057, 1058], "ζ = 1/4*": [18, 24, 29, 56, 65, 68, 75, 92, 93, 93, 103, 107, 110, 111, 113, "…", 959, 1018, 1030, 1058, 1058], "ζ = 1/2": [36, 36, 47, 47, 58, 58, 79, 79, 97, 97, 105, 105, 109, 109, 121, 121, 124, 124, 124, 124, 138, 138, 145, 145, 158, 158, 169, 169, 169, 169, 176, 176, "…", 919, 919, 942, 942, 952, 952, 1024, 1024, 1058, 1058]}}, "density_of_states": {"bin_width_cm-1": 100, "percent_of_modes": [7, 21, 21, 15, 12, 3, 3, 3, 6, 5, 4]}, "mean_frequency_cm-1": 392, "mean_frequency_by_element_cm-1": {"Sr": 129, "V": 376, "O": 442}, "debye_temperature_of_the_mean_frequency_K": 753, "widest_gap_cm-1": 58, "branch_groups": [{"branches": 72, "range_cm-1": [0, 416], "kinetic_energy_percent": {"O": 60, "V": 23, "Sr": 17}}, {"branches": 20, "range_cm-1": [423, 749], "kinetic_energy_percent": {"O": 83, "V": 17}}, {"branches": 12, "range_cm-1": [807, 963], "kinetic_energy_percent": {"O": 76, "V": 23}}, {"branches": 4, "range_cm-1": [1001, 1058], "kinetic_energy_percent": {"O": 76, "V": 24}}], "zero_point_energy_meV_per_atom": 73.0, "vibrational_free_energy_meV_per_atom": {"50 K": 73, "100 K": 71, "200 K": 62, "298 K": 46, "600 K": -39, "1000 K": -205}, "vibrational_entropy_J_per_K_mol_atoms": {"50 K": 1.2, "100 K": 4.8, "200 K": 12.6, "298 K": 19.2, "600 K": 33.7, "1000 K": 45.7}, "isochoric_heat_capacity_J_per_K_mol_atoms": {"50 K": 2.8, "100 K": 7.9, "200 K": 14.8, "298 K": 18.3, "600 K": 22.6, "1000 K": 24.0}, "isochoric_specific_heat_at_298_K_J_per_g_K": 0.578, "mean_on_site_force_constant_N_per_m": {"Sr": 103, "V": 647, "O": 249}, "rms_displacement_along_one_axis_at_298_K_Å": {"Sr": 0.088, "V": 0.072, "O": 0.094}, "rms_displacement_along_one_axis_at_0_K_Å": {"Sr": 0.041, "V": 0.039, "O": 0.059}, "rms_displacement_by_axis_at_298_K_Å": {"Sr": {"a": 0.099, "b": 0.075, "c": 0.09}, "V": {"a": 0.066, "b": 0.064, "c": 0.084}, "O": {"a": 0.09, "b": 0.09, "c": 0.102}}}, "ground_state": {"method": "r²SCAN", "program": "dft", "energy_above_hull_meV_per_atom": 0, "magnetic_order": "none"}, "notes_on_the_results": {"notes": ["The optical frequencies at Γ are without the shift of the longitudinal modes, which takes none above the highest.", "The zone's boundary is listed only where a wave doubles the cell. The softest mode there has 35% of its kinetic energy on V, 33% on O and 32% on Sr, and moves the atoms mostly along a."]}, "run_times": {"this_property": ["r²SCAN single point (36 atoms, 48 k-points): 43 s on 4 vCPUs (AMD EPYC).", "r²SCAN single point, 203 runs: from 20 s (36 atoms, 48 k-points) to 5.6 min (144 atoms, 12 k-points) on 16 vCPUs (AMD EPYC), summing to 4.6 h.", "r²SCAN DFPT permittivity and Born charges with their ground state (36 atoms, 20 k-points, further k-points of its own for the field's response): 26 s on 16 vCPUs (AMD EPYC).", "phonopy, phonon spectrum and thermal properties from given force constants (36 atoms): 7 s on 4 vCPUs (AMD EPYC).", "phonopy, phonon density of states from given force constants (36 atoms): 3 s on 4 vCPUs (AMD EPYC).", "phonopy, phonon dispersion from given force constants (36 atoms): 2 s on 4 vCPUs (AMD EPYC).", "Together these used 75 vCPU-hours."]}}